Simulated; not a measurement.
{"formula": "Sr3MoO6", "space_group": "P2_1/c", "property": "point defect", "of": {"defect": "Nb on Mo's site"}, "method": {"name": "DD-RSH-CAM supercell at one k-point, with the atoms held where r²SCAN left them after a search in PBEsol, and corrected for its size", "program": "VASP 6.6.1, with our DFT code for the band gap and the permittivities, and pydefect 0.10.1 for the correction", "known_error": "Four deep acceptors' levels were 0.4 to 1.2 eV deeper than measured."}, "notes": ["Charges from +1 to −1 were calculated, in a supercell of 80 atoms whose images lie 11.6 Å apart. There, at one mean-value k-point, away from Γ, VASP relaxed ten defect structures with PBEsol, and then, with r²SCAN, the best at each charge that the defect held. A relaxation stops, often at its first step in the second functional, once it is predicted to gain under 4 meV more in the first or 8 meV in the second, and that gain is counted. One that runs out of steps may have up to 50 meV left. The size correction (after Kumagai and Oba) uses a static permittivity of 21 to 29 by axis.", "VASP then ran DD-RSH-CAM on four of the defect's structures and on the perfect cell, with the atoms held. Those are the states that were stable in r²SCAN or might become so, with any other spin that lay lowest in PBEsol but that neither of the two could hold, and the hybrid hasn't tested any other charge. The valence-band top is the perfect cell's highest level, moved by r²SCAN's step from its k-point to the true top, and the gap of 4.9 eV is DD-RSH-CAM's by our DFT code. DD-RSH-CAM's share of exact exchange falls from 100% at short range to 24% at long range, which is the inverse of the crystal's electronic permittivity, and is half way between at 0.3 Å. Where a band edge is made of d levels whose shell isn't full, DD-RSH-CAM's gap can be far too wide: by 1 to 3 eV in the monoxides from MnO to NiO (Liu et al., 2020, J. Phys.: Condens. Matter 32, 015502). In our tests it is 0.7 eV too wide in TiO₂, whose shell is empty, and in LiCoO₂, whose cobalt has no moment, it is 6.5 eV where HSE06 gives 4.2.", "Where Nb has a partly filled d or f shell, its levels are less sure, since its structures and spins come from semilocal functionals, and a hybrid too can misplace such a shell.", "This Nb has no valence electron left to give once the defect's charge is −1, so at +1 the further holes are on the host's atoms. Only the nearest neighbours are listed, so longer bonds may be left out.", "The remaining notes are on the crystal's structure and ground state.", "The gap in r²SCAN is typically 20 to 30% too narrow, by our tests."], "caution": "Some of these results are doubtful; see the notes after them.", "values": {"host_band_gap_eV": 4.94, "stable_charges": [1, -1], "transition_levels": [{"charges": "+1/-1", "above_valence_band_eV": 2.12, "below_conduction_band_eV": 2.81}]}, "structure": {"cell": {"a": 5.809, "b": 6.07, "c": 10.154, "beta": 124.84}, "sites": [["Sr", "2a", 0, 0, 0], ["Sr", "4e", 0.2598, 0.0532, 0.7453], ["Mo", "2d", 0.5, 0, 0.5], ["O", "4e", 0.1805, 0.0465, 0.2828], ["O", "4e", 0.2752, 0.6727, 0.0449], ["O", "4e", 0.3989, 0.2369, 0.0646]], "relaxed_in": "r²SCAN", "starting_structure": "a calculated one from the Alexandria database"}, "ground_state": {"method": "r²SCAN", "program": "our DFT code", "energy_above_hull_meV_per_atom": 13, "magnetic_order": "none"}, "notes_on_the_results": {"notes": ["As the Fermi level rises through the gap, the defect's charge goes from +1 to −1. (+1/−1) lies 2.12 eV above the valence-band top and 2.81 eV below the conduction-band bottom. It takes more than one electron at once (negative U), and there the charge 0 lies 0.44 eV higher.", "Counting from the valence-band top, the study from r²SCAN's energies, in HSE06's gap of 3.7 eV, has (+1/0) unsettled at 0.30 eV; (0/−1) at 1.81 eV. That puts (0/−1) 1.88 eV below HSE06's conduction-band bottom. That study's energy at a charge of 0 isn't plain r²SCAN's, whose self-interaction tends to spread a carrier. The trapped hole's energy is taken from its orbital, as calculated in the same structure without that carrier.", "At a charge of −1, it has 6 O at 2.00 to 2.03 Å, where Mo had 6 O at 1.93 Å. At a charge of +1, it has 6 O at 1.89 to 2.20 Å, where Mo had 6 O at 1.93 Å, and one O atom has moved 0.9 Å off its site, and two O have formed a bond of 1.51 Å.", "At a charge of 0, DD-RSH-CAM leaves a force of 3.3 eV/Å, net of any in the perfect cell, on an atom of a localised state that misses being stable by 0.44 eV, so that state might gain up to some tenths of an eV by relaxing. With self-interaction taken out, the study in r²SCAN traps a hole 1.81 eV from the valence-band top, at a charge of 0. Methods can differ by half an eV or more on such a carrier, even on one structure.", "The remaining notes are on the crystal's structure and ground state.", "The crystal lies 13 meV per atom above another structure of this formula, one built by analogy with a form of Sr₃WO₆, in space group P1."]}, "run_times": {"this_property": ["Our DFT code, r²SCAN DFPT permittivity and Born charges with their ground state (20 atoms, 60 k-points, further k-points of its own for the field's response): 31 s on 16 vCPUs (AMD EPYC).", "Our DFT code, RPA@r²SCAN dielectric matrix at one q-point with its ground state (20 atoms, 2 k-points, 1,226 empty bands, 150 eV screening cutoff): 31 s on 16 vCPUs (AMD EPYC).", "Our DFT code, DD-RSH-CAM single point (20 atoms, 36 k-points): 96 s on 16 vCPUs (AMD EPYC).", "Our DFT code, DD-RSH-CAM's screened stand-in single point with band energies (20 atoms, 36 k-points, bands at 5 k-points): 2.6 min on 16 vCPUs (AMD EPYC).", "Our DFT code, r²SCAN single point (20 atoms, 36 k-points): 10 s on 4 vCPUs (AMD EPYC).", "Our DFT code, HSE06 single point with band energies (20 atoms, 36 k-points, bands at 5 k-points): 2.2 min on 16 vCPUs (AMD EPYC).", "Our DFT code, r²SCAN single point with band energies (20 atoms, 64 k-points, bands at 4 k-points): 16 s on 4 vCPUs (AMD EPYC).", "Our DFT code, r²SCAN DFPT Γ-point phonons, permittivity and Born charges with their ground state (20 atoms, 60 k-points, further k-points of its own for the field's response): 72 s on 16 vCPUs (AMD EPYC).", "pydefect, finite-size charge corrections, 19 runs: 2 to 4 s each on 4 vCPUs (AMD EPYC), summing to 54 s.", "Its runs, timed or not, include those on the perfect crystal, and the semilocal search for the defect's structures."]}}